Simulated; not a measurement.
{"formula": "TiWRe", "space_group": "Cmcm", "property": "orbital make-up of the electronic states", "method": {"name": "r²SCAN, with Löwdin's projections of the states", "program": "our DFT code", "known_error": "In our tests on 61 crystals, our DFT code and VASP agreed within 0.05 eV on a centre and 1 point on a share nine times in ten, but another choice of orbitals often changes a share by 10 to 60% of itself, and typically moves a centre by 0.1 eV, or by 0.3 for an early metal's d and 0.7 for a metal's p."}, "notes": ["Our DFT code projects the states on free atoms' orbitals, made orthogonal by Löwdin's method, and our own script averages over energy, so counts and shares are approximate.", "A shell's centre is the mean energy of the middle 80% of its filled states, over all its element's atoms, and its marks are the means around their 10% and 90% points. Its count includes its share of the bonds, so a formally empty shell has one too.", "Energies are from the Fermi level, and states are counted down to −12 eV, or −17 for Ti 3d and W 5d. A shell may have gaps between its marks, so its centre is a mean and needn't be a level. Weight in a distant band can pull a mark far out, and the centre too.", "Densities of states are of both spins, and are converged to about 5%, except beside narrow peaks and in dips. Those at the Fermi level are averaged over about 0.1 eV, so beside a steep edge they take in its tail.", "The rest of the states lies in shells that aren't named, such as most elements' outer s, or in no orbital, as between the atoms. Most metals' empty p shells aren't projected on, so their neighbours' counts and shares take in part of that weight.", "These states are calculated without spin–orbit coupling, which would split Re 5d and W 5d."], "structure": {"cell": {"a": 3.124, "b": 13.463, "c": 4.382}, "sites": [["Ti", "4c", 0, 0.0798, 0.25], ["W", "4c", 0, 0.7548, 0.25], ["Re", "4c", 0, 0.4144, 0.25]], "relaxed_in": "r²SCAN", "starting_structure": "a calculated one from the Alexandria database"}, "values": {"filled_shells": {"Ti 3d": {"electrons_per_atom": 2.9, "centre_eV": -1.98, "lower_mark_eV": -4.3, "upper_mark_eV": -0.6}, "W 5d": {"electrons_per_atom": 5.0, "centre_eV": -2.79, "lower_mark_eV": -4.9, "upper_mark_eV": -0.9}, "Re 5d": {"electrons_per_atom": 6.1, "centre_eV": -2.44, "lower_mark_eV": -4.4, "upper_mark_eV": -0.9}}, "states_at_the_fermi_level_per_eV_per_atom": 0.39, "mean_states_per_eV_per_atom_in_ranges_from_the_fermi_level": {"−1.5 to 0 eV": 1.03, "−0.3 to 0 eV": 0.46, "0 to 0.3 eV": 0.35, "0 to 1.5 eV": 0.43}, "shares_at_the_fermi_level_percent": {"Ti 3d": 27, "W 5d": 25, "Re 5d": 22, "the rest": 26}, "states_at_the_fermi_level_per_eV_per_atom_of_its_element": {"Ti 3d": 0.31, "W 5d": 0.29, "Re 5d": 0.26}}, "ground_state": {"method": "r²SCAN", "program": "our DFT code", "energy_above_hull_meV_per_atom": 0, "magnetic_order": "none"}, "notes_on_the_results": {"notes": ["Within 1.5 eV of the Fermi level the density of states, per eV and atom and averaged over about 0.1 eV, is highest (1.69) at −1.15 eV. Within 1.5 eV of the Fermi level it is lowest (0.26) at +0.55 eV."]}, "run_times": {"this_property": ["Our DFT code, r²SCAN single point with density of states (6 atoms, 1,152 k-points, 7,260-point k-mesh for the density of states): 27 s on 16 vCPUs (Intel Xeon)."]}}